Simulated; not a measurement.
{"material": "amorphous SiO₂/largely crystalline HfO₂ with an oxide layer of 75% Pm and 25% Pb", "family": "dipole layers between amorphous silica and largely crystalline hafnia", "design": {"dopant": "Pm", "codopant": "Pb", "share": 25}, "added_cations_1e14_per_cm2": {"Pb": 1.81, "Pm": 5.44}, "method": "Learned potentials made this structure. NEP89 quenched the two films, and PET-MAD relaxed them, and then, with every mass set to 25 u, melted the middle of the stack at 5000 K, held it at 3200 K for 4.5 ps, cooled it to 1400 K in 9 ps and then to 100 K, and relaxed it. r²SCAN in our DFT code at 500 eV (PAW, Γ point, dipole correction) then relaxed it for up to 12 steps, towards 0.12 eV/Å. Atoms tagged 0 stayed where the potentials put them, and those tagged 2 moved as one body. The undoped stacks' and crystalline oxides' values were calculated beforehand in our DFT code, with the same PAW files. A threshold shift is the vacuum step of a blank, which is the same stack with a layer of HfO₂, less this stack's. The learned potential is poor for open 4f shells, so it melted La in place of Pm, and only the DFT relaxation tells the two apart. There Pm is trivalent, with its 4f electrons held in the core, so their levels are left out of the gap.", "check_against_measurements": "This method missed its check: for six elements, differences between mean shifts were 0.32 V off, where 0.25 was allowed and predicting no change gives 0.44. That supports a large change's direction, and not its size. The other quantities are unchecked. No measured shift was compared for Pb. No measured shift was compared for Pm.", "limits": "There is no silicon channel, gate metal or fixed charge, and the layer was put at the interface by hand. The potentials have no explicit long-range electrostatics. PET-MAD's energies favour large dipoles more than r²SCAN's do, so it probably exaggerates differences between layers. The slab's free faces can set its gap. The melt's height is fixed by an assumed volume for each oxide, which the added thickness mostly repeats.", "note": "This is one small glass. Its step scatters from glass to glass by 0.6 to 1.2 V, depending on the layer, so only the mean of many is a prediction. A state's shares are as our DFT code divides it among the atoms, and another division would give other shares.", "caution": "Some of these results are doubtful; see the notes after them.", "zero_of_the_shifts": "The blank only adds HfO₂ to HfO₂, which should shift nothing, yet its vacuum step lies 0.26 ± 0.05 V from that of the stack with no layer, for an unknown cause. So the zero of these shifts is unsure by about that much, and those from the blank were mostly more negative than the measured ones.", "threshold_shift_of_all_cells_V": {"mean": -0.621, "standard_error": 0.069, "cells": 128, "mean_from_the_stack_with_no_layer": -0.356}, "r2SCAN": {"vacuum_step_hafnia_less_silica_eV": -0.332, "slab_gap_eV": 3.78, "highest_filled_state_shares": {"O": 0.94, "Si": 0.01, "Hf": 0.01, "Pm": 0.03, "Pb": 0.01}, "lowest_empty_state_shares": {"O": 0.39, "Si": 0.03, "Hf": 0.0, "Pm": 0.01, "Pb": 0.57}, "threshold_shift_V": -0.945, "largest_force_left_eV_per_angstrom": 0.071, "dopants": {"Pb": {"effective_coordination_number": 3.18, "oxygen_bond_angstrom": 2.352, "share_of_its_oxygens_on_Si": 0.71, "share_of_its_oxygens_on_Hf": 0.43}, "Pm": {"effective_coordination_number": 5.23, "oxygen_bond_angstrom": 2.359, "share_of_its_oxygens_on_Si": 0.36, "share_of_its_oxygens_on_Hf": 0.56}}, "Si_O_Si_bridges": 42, "oxygens_on_one_Si": 11, "O_O_bonds": 0}, "structure_from_the_learned_potentials": {"cell_angstrom": [10.5, 10.5, 30.0], "elements": "O O O O O O Si O Si Si Si O O O O O Si Si Si O O O O O O Si Si Si O O O Si O O O O Si O O O O Si O O O O Si Si O O Si Si O O Si O O O O O Si Si Si Si O O O Si O O O Si O O Hf O O Hf Hf Hf O O O Hf O O O O Hf O O O Hf O O Hf O O O O Hf O Hf O O Hf O O O O O O Hf Hf Hf O Hf Hf O O O Hf Hf O Hf O O O Hf O Hf O O O O O O O O Hf Hf O O Hf O O O Pm O Pm O O Pm O Pm O O O Pm Pb Pm O Pb", "tags": "0100011001001011101011011001110111101000011011110111000011000001101010102222111211211221221221212221112212222111221111111222111212112121212222111111111111111111111", "positions_angstrom": [[2.609, 7.785, 8.534], [5.186, 3.884, 10.208], [5.663, 5.964, 8.751], [4.306, 8.141, 6.586], [8.296, 1.01, 6.423], [9.634, 7.525, 11.898], [6.047, 1.126, 12.39], [8.242, 5.737, 7.746], [5.286, 4.387, 8.685], [9.291, 6.52, 13.501], [10.488, 8.053, 6.7], [6.395, 3.799, 7.676], [3.072, 10.366, 11.458], [2.153, 3.563, 5.966], [3.198, 2.495, 11.487], [1.38, 7.903, 10.779], [10.304, 2.642, 11.793], [8.825, 5.439, 6.26], [1.287, 7.302, 9.286], [3.838, 4.085, 8.023], [3.992, 1.361, 9.378], [3.481, 9.337, 14.782], [0.274, 1.742, 6.256], [8.358, 5.649, 12.405], [0.854, 1.694, 12.496], [6.728, 1.001, 6.753], [0.624, 3.317, 6.5], [8.52, 1.99, 13.951], [7.66, 6.986, 10.068], [10.182, 9.828, 10.759], [6.477, 1.127, 8.381], [5.366, 0.543, 9.375], [0.659, 3.739, 10.914], [5.961, 0.41, 10.897], [5.611, 2.675, 12.388], [6.797, 8.0, 7.77], [0.434, 4.518, 9.515], [1.538, 8.068, 6.182], [9.853, 0.628, 8.451], [2.889, 5.972, 6.511], [6.051, 10.086, 6.329], [5.001, 9.347, 14.214], [9.481, 1.839, 10.638], [4.785, 4.361, 5.606], [9.547, 1.081, 14.85], [1.442, 1.151, 9.8], [2.869, 1.194, 10.552], [10.388, 0.7, 9.937], [9.567, 6.902, 5.962], [9.583, 5.372, 9.956], [0.334, 8.736, 11.754], [8.789, 6.313, 11.002], [9.976, 4.324, 5.93], [4.895, 9.647, 8.651], [7.15, 6.618, 8.564], [6.222, 2.207, 5.769], [4.997, 0.388, 13.42], [1.504, 5.711, 9.365], [7.487, 4.775, 5.497], [0.604, 3.731, 8.055], [3.409, 4.463, 6.489], [5.507, 8.925, 7.332], [6.265, 3.812, 6.055], [4.447, 3.572, 11.649], [7.513, 1.038, 13.061], [0.049, 7.833, 8.352], [8.495, 7.372, 14.549], [2.859, 7.511, 6.951], [9.232, 3.061, 12.934], [9.984, 9.557, 6.351], [7.773, 2.761, 15.185], [9.77, 0.587, 6.844], [8.908, 3.484, 22.489], [1.915, 8.735, 22.496], [7.158, 10.149, 22.974], [3.658, 1.089, 24.503], [8.997, 1.953, 18.767], [3.689, 0.435, 18.937], [0.188, 0.627, 19.288], [5.41, 2.236, 24.077], [5.223, 8.259, 13.069], [5.626, 7.201, 18.64], [3.664, 8.78, 24.454], [9.157, 2.091, 16.65], [5.145, 1.834, 19.19], [1.911, 6.013, 22.686], [7.161, 6.34, 24.498], [7.46, 0.774, 17.141], [7.16, 4.898, 22.973], [1.911, 3.485, 22.492], [1.944, 4.18, 18.414], [5.413, 3.482, 22.49], [3.66, 10.148, 22.978], [7.172, 7.357, 20.713], [8.91, 8.733, 22.492], [7.152, 5.982, 19.218], [0.162, 6.339, 24.5], [5.409, 0.761, 22.688], [7.16, 1.09, 24.499], [2.427, 2.914, 15.239], [1.787, 2.547, 17.071], [0.171, 4.652, 20.77], [8.909, 2.236, 24.074], [3.662, 3.531, 24.448], [3.674, 7.355, 20.453], [1.912, 7.484, 24.078], [1.911, 0.763, 22.688], [0.16, 1.091, 24.501], [3.662, 6.338, 24.499], [7.134, 9.902, 20.812], [1.861, 9.752, 18.835], [3.654, 4.255, 20.724], [0.16, 10.15, 22.977], [3.661, 4.898, 22.972], [8.908, 8.46, 20.342], [8.942, 9.924, 18.914], [5.554, 3.407, 20.366], [1.75, 3.464, 20.38], [7.178, 4.684, 20.888], [5.736, 4.532, 18.738], [7.242, 2.179, 20.561], [5.411, 7.485, 24.074], [1.91, 2.236, 24.076], [0.16, 8.781, 24.452], [5.38, 8.456, 20.32], [3.69, 9.945, 20.796], [0.118, 2.136, 20.641], [8.91, 0.76, 22.686], [1.871, 8.318, 20.307], [5.409, 8.733, 22.489], [7.143, 0.67, 19.201], [0.054, 7.353, 20.251], [5.411, 6.01, 22.684], [2.137, 1.795, 19.252], [7.158, 8.782, 24.449], [3.256, 0.905, 17.02], [7.16, 3.533, 24.45], [5.463, 9.849, 18.766], [0.157, 3.532, 24.447], [0.16, 4.9, 22.974], [8.911, 7.485, 24.077], [8.911, 6.012, 22.686], [10.496, 3.56, 16.672], [8.946, 3.371, 20.335], [6.1, 9.57, 15.375], [0.199, 5.872, 13.825], [0.405, 1.008, 17.204], [8.327, 8.792, 16.415], [3.906, 4.793, 12.501], [10.494, 5.987, 18.045], [8.692, 4.654, 18.789], [10.442, 7.953, 16.598], [2.03, 8.562, 16.553], [0.93, 9.174, 13.132], [3.767, 5.845, 18.328], [2.855, 6.31, 16.082], [1.947, 7.214, 18.527], [0.172, 9.836, 20.868], [2.259, 0.657, 13.753], [5.662, 1.354, 15.941], [2.327, 5.067, 14.272], [8.464, 7.329, 18.416], [4.114, 8.265, 11.214]]}, "structure_after_r2SCAN": {"cell_angstrom": [10.5, 10.5, 30.0], "elements": "O O O O O O Si O Si Si Si O O O O O Si Si Si O O O O O O Si Si Si O O O Si O O O O Si O O O O Si O O O O Si Si O O Si Si O O Si O O O O O Si Si Si Si O O O Si O O O Si O O Hf O O Hf Hf Hf O O O Hf O O O O Hf O O O Hf O O Hf O O O O Hf O Hf O O Hf O O O O O O Hf Hf Hf O Hf Hf O O O Hf Hf O Hf O O O Hf O Hf O O O O O O O O Hf Hf O O Hf O O O Pm O Pm O O Pm O Pm O O O Pm Pb Pm O Pb", "tags": "0100011001001011101011011001110111101000011011110111000011000001101010102222111211211221221221212221112212222111221111111222111212112121212222111111111111111111111", "positions_angstrom": [[2.609, 7.785, 8.534], [5.241, 3.857, 10.194], [5.663, 5.964, 8.751], [4.306, 8.141, 6.586], [8.296, 1.01, 6.423], [9.64, 7.394, 11.897], [6.059, 1.108, 12.359], [8.242, 5.737, 7.746], [5.286, 4.387, 8.685], [9.357, 6.23, 13.412], [10.488, 8.053, 6.7], [6.395, 3.799, 7.676], [3.154, 10.312, 11.41], [2.153, 3.563, 5.966], [3.232, 2.47, 11.392], [1.363, 7.849, 10.774], [10.452, 2.554, 11.78], [8.825, 5.439, 6.26], [1.288, 7.281, 9.276], [3.838, 4.085, 8.023], [3.972, 1.34, 9.312], [3.626, 8.884, 14.354], [0.274, 1.742, 6.256], [8.383, 5.456, 12.294], [1.044, 1.638, 12.454], [6.728, 1.001, 6.753], [0.624, 3.317, 6.5], [8.632, 1.919, 13.847], [7.68, 6.958, 10.057], [10.139, 9.724, 10.736], [6.477, 1.127, 8.381], [5.357, 0.548, 9.361], [0.727, 3.694, 10.878], [5.973, 0.444, 10.859], [5.589, 2.647, 12.405], [6.797, 8.0, 7.77], [0.473, 4.496, 9.508], [1.538, 8.068, 6.182], [9.853, 0.628, 8.451], [2.889, 5.972, 6.511], [6.051, 10.086, 6.329], [5.195, 9.137, 13.97], [9.564, 1.761, 10.671], [4.785, 4.361, 5.606], [9.666, 0.921, 14.61], [1.463, 1.007, 9.769], [2.883, 1.141, 10.52], [10.401, 0.604, 9.935], [9.567, 6.902, 5.962], [9.614, 5.337, 9.893], [0.297, 8.641, 11.746], [8.799, 6.231, 10.956], [9.976, 4.324, 5.93], [4.895, 9.647, 8.651], [7.15, 6.618, 8.564], [6.222, 2.207, 5.769], [5.06, 0.279, 13.375], [1.535, 5.694, 9.338], [7.487, 4.775, 5.497], [0.604, 3.731, 8.055], [3.409, 4.463, 6.489], [5.507, 8.925, 7.332], [6.265, 3.812, 6.055], [4.462, 3.532, 11.61], [7.544, 1.049, 12.98], [0.049, 7.833, 8.352], [8.53, 7.0, 14.488], [2.859, 7.511, 6.951], [9.376, 3.013, 12.893], [9.984, 9.557, 6.351], [7.999, 2.674, 15.149], [9.77, 0.587, 6.844], [9.217, 2.862, 22.043], [2.224, 8.113, 22.05], [7.468, 9.527, 22.528], [3.968, 0.467, 24.057], [9.315, 1.379, 18.45], [3.983, -0.161, 18.489], [0.503, 0.071, 18.865], [5.719, 1.614, 23.631], [5.631, 8.28, 12.686], [5.907, 6.62, 18.182], [3.973, 8.158, 24.008], [9.434, 1.86, 16.431], [5.441, 1.248, 18.767], [2.221, 5.392, 22.24], [7.47, 5.718, 24.052], [7.791, 0.325, 16.8], [7.469, 4.277, 22.527], [2.22, 2.864, 22.046], [2.308, 3.673, 18.057], [5.722, 2.86, 22.044], [3.969, 9.526, 22.532], [7.468, 6.741, 20.242], [9.219, 8.111, 22.046], [7.433, 5.382, 18.72], [0.471, 5.718, 24.055], [5.718, 0.14, 22.243], [7.47, 0.468, 24.053], [2.718, 2.409, 14.882], [2.121, 2.074, 16.735], [0.465, 4.073, 20.338], [9.218, 1.615, 23.628], [3.971, 2.909, 24.002], [3.97, 6.747, 19.982], [2.222, 6.862, 23.632], [2.22, 0.141, 22.242], [0.469, 0.469, 24.055], [3.971, 5.716, 24.053], [7.452, 9.29, 20.38], [2.163, 9.195, 18.329], [3.969, 3.708, 20.308], [0.47, 9.528, 22.531], [3.97, 4.277, 22.526], [9.194, 7.865, 19.899], [9.25, 9.354, 18.481], [5.844, 2.841, 19.918], [2.063, 2.901, 19.971], [7.486, 4.11, 20.411], [5.976, 3.958, 18.28], [7.529, 1.622, 20.152], [5.72, 6.864, 23.628], [2.22, 1.614, 23.63], [0.469, 8.159, 24.006], [5.685, 7.849, 19.869], [3.959, 9.322, 20.331], [0.453, 1.563, 20.226], [9.219, 0.138, 22.24], [2.166, 7.76, 19.848], [5.718, 8.112, 22.044], [7.427, 0.119, 18.822], [0.339, 6.767, 19.77], [5.72, 5.389, 22.238], [2.489, 1.232, 18.864], [7.467, 8.16, 24.003], [3.557, 0.404, 16.587], [7.47, 2.911, 24.004], [5.779, 9.276, 18.351], [0.467, 2.91, 24.002], [0.469, 4.278, 22.528], [9.22, 6.864, 23.631], [9.22, 5.39, 22.241], [10.91, 3.232, 16.293], [9.259, 2.824, 19.916], [6.233, 9.283, 15.182], [0.281, 5.597, 13.655], [0.686, 0.644, 16.823], [8.575, 8.395, 16.239], [3.869, 4.761, 12.419], [10.78, 5.537, 17.601], [8.999, 4.04, 18.272], [10.697, 7.523, 16.273], [2.292, 7.947, 16.14], [0.903, 9.088, 13.116], [4.022, 5.319, 17.996], [2.963, 5.746, 15.766], [2.238, 6.676, 18.101], [0.504, 9.239, 20.412], [2.41, 0.351, 13.621], [5.901, 1.073, 15.782], [2.27, 4.523, 14.063], [8.741, 6.767, 17.968], [4.166, 8.11, 11.143]]}, "notes_on_the_results": {"known_limit": "Where our DFT code holds a lanthanide's 4f shell in the core, it uses pslibrary's PAW files with an added f projector. That projector was set by agreement with VASP, so a repeat in VASP isn't wholly independent. "}, "run_times": ["melt and quench of 2 cells with the learned potential PET-MAD, 64 runs (163 atoms): 2,333 to 4,987 s each on 4 vCPUs (AMD EPYC, Intel Xeon).", "r²SCAN relaxation in our DFT code, 128 runs (163 atoms): 156 to 1,598 s each on 16 vCPUs (AMD EPYC, Intel Xeon).", "HSE06 single point in our DFT code, 4 runs (163 atoms): 1,265 to 1,348 s each on 16 vCPUs (AMD EPYC, Intel Xeon)."]}